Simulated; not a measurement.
{"formula": "Gd3Lu5O12", "space_group": "P1", "property": "relaxed structure and formation energy", "method": {"name": "r²SCAN", "program": "dft", "known_error": "On oxides and halides in our tests, it missed measured formation enthalpies by 0.07 eV per atom and volumes by 1% on average. Its competing phases and elements may have used any of our builds. Put on one zero, their energies agreed within 0.13 meV per atom in nine of ten, but about one magnetic run in fifty ended in another state."}, "notes": ["A learned potential took the relaxation's first steps, and DFT finished it. No distortion of lower symmetry was looked for, except any that an order of spins or orbitals brings, so the crystal may be unstable against one.", "The hull is built from a list of measured and predicted phases of these elements, in the same method. Most of those were relaxed by a learned potential and then loosely by DFT, which in a few left the potential's cell as it was.", "A label such as Gd1 counts that element's sites, in the structure's order.", "The formation energy is relative to ferromagnetic hcp Gd, hcp Lu (ferromagnetic in r²SCAN, unlike the real metal; the moments lower that metal by about 25 meV per Lu atom) and O₂ molecules.", "Our list of phases has no other structure of this formula, so none was compared.", "The gap in r²SCAN is typically 20 to 30% too narrow, by our tests.", "r²SCAN can choose the wrong magnetic order, or give one to a crystal that really has none."], "caution": "Some of these results are doubtful; see the notes after them.", "values": {"formation_energy_eV_per_atom": -3.799, "energy_above_hull_meV_per_atom": 9, "cohesive_energy_eV_per_atom": 7.19, "band_gap_eV": 3.86, "gap_is_direct": false, "least_direct_gap_eV": 3.88, "density_g_per_cm3": 8.76, "volume_Å3_per_atom": 14.57, "magnetic_order": "ferrimagnetic", "kind_of_order_is_decided_in_this_method": false, "net_moment_μB_per_formula_unit": 7.0, "dimensions_of_bonding": 3, "is_polar": true, "nearest_neighbours_Å": {"Lu–O": 2.19, "Gd–O": 2.25}, "neighbours": {"Gd1, Gd2, Gd3, Gd4, Gd5 and Gd6": "6 O at 2.25 to 2.37 Å", "Lu1, Lu2, Lu3, Lu4, Lu5, Lu6, Lu7, Lu8, Lu9 and Lu10": "6 O at 2.19 to 2.31 Å", "O1, O17, O20, O22, O23 and O24": "2 Lu at 2.21 to 2.28 Å and 2 Gd at 2.25 to 2.36 Å", "O2, O6 and O9": "1 Lu at 2.23 to 2.24 Å and 3 Gd at 2.27 to 2.36 Å", "O3, O4, O5, O7, O10, O11, O13, O14, O16, O18 and O19": "3 Lu at 2.19 to 2.31 Å and 1 Gd at 2.26 to 2.37 Å", "O8 and O15": "2 Lu at 2.22 to 2.27 Å and 2 Gd at 2.32 to 2.35 Å", "O12 and O21": "4 Lu at 2.20 to 2.31 Å"}, "shortest_distances_of_other_pairs_Å": {"Lu–Lu": 3.42, "Gd–Lu": 3.48, "Gd–Gd": 3.51}, "lowest_mixture_of_other_formulas": [{"formula": "Lu2O3", "space_group": "Ia-3", "share_of_atoms": 0.625, "formation_energy_eV_per_atom": -3.86, "structure_is_from": "the Materials Project"}, {"formula": "Gd2O3", "space_group": "Ia-3", "share_of_atoms": 0.375, "formation_energy_eV_per_atom": -3.722, "structure_is_from": "the Materials Project"}], "energy_above_that_mixture_meV_per_atom": 9}, "structure": {"cell": {"a": 9.098, "b": 9.115, "c": 9.116, "alpha": 109.52, "beta": 109.33, "gamma": 109.41}, "sites": [["Gd", "1a", 0, 0, 0], ["Gd", "1a", 0.0313, 0.7494, 0.2179], ["Gd", "1a", 0.2206, 0.9673, 0.6893], ["Gd", "1a", 0.2862, 0.4665, 0.2518], ["Gd", "1a", 0.5037, 0.9358, 0.4342], ["Gd", "1a", 0.7815, 0.4645, 0.7474], ["Lu", "1a", 0.0011, 0.4966, 0.5013], ["Lu", "1a", 0.2484, 0.2198, 0.4715], ["Lu", "1a", 0.2532, 0.7133, 0.9652], ["Lu", "1a", 0.4674, 0.6823, 0.7198], ["Lu", "1a", 0.5001, 0.4344, 0.9355], ["Lu", "1a", 0.5384, 0.2518, 0.2183], ["Lu", "1a", 0.716, 0.9679, 0.1826], ["Lu", "1a", 0.7508, 0.2173, 0.9698], ["Lu", "1a", 0.752, 0.7155, 0.4651], ["Lu", "1a", 0.9672, 0.1825, 0.7156], ["O", "1a", 0.0183, 0.2596, 0.995], ["O", "1a", 0.0181, 0.748, 0.9544], ["O", "1a", 0.0257, 0.4424, 0.7257], ["O", "1a", 0.2074, 0.4446, 0.4617], ["O", "1a", 0.2205, 0.2338, 0.7126], ["O", "1a", 0.2423, 0.6753, 0.1914], ["O", "1a", 0.2627, 0.7529, 0.7403], ["O", "1a", 0.2912, 0.2068, 0.237], ["O", "1a", 0.2944, 0.9968, 0.4805], ["O", "1a", 0.479, 0.9873, 0.1967], ["O", "1a", 0.4859, 0.1791, 0.9426], ["O", "1a", 0.4931, 0.6846, 0.9814], ["O", "1a", 0.5153, 0.4553, 0.696], ["O", "1a", 0.5196, 0.4908, 0.1973], ["O", "1a", 0.5303, 0.7273, 0.5177], ["O", "1a", 0.7104, 0.9461, 0.9248], ["O", "1a", 0.7131, 0.1831, 0.7032], ["O", "1a", 0.7398, 0.4769, 0.4938], ["O", "1a", 0.7667, 0.9564, 0.4331], ["O", "1a", 0.776, 0.4831, 0.0091], ["O", "1a", 0.7975, 0.2502, 0.2403], ["O", "1a", 0.9786, 0.6995, 0.4275], ["O", "1a", 0.979, 0.9849, 0.2443], ["O", "1a", 0.9814, 0.9431, 0.7308]], "relaxed_in": "r²SCAN", "before_relaxation": {"source": "a guess, made by putting other elements into another crystal's structure, and relaxing or resizing it with learned potentials", "space_group": "P1", "cell": {"a": 9.047, "b": 9.061, "c": 9.062, "alpha": 109.51, "beta": 109.36, "gamma": 109.42}, "sites": [["Gd", "1a", 0, 0, 0], ["Gd", "1a", 0.0321, 0.7494, 0.2177], ["Gd", "1a", 0.2212, 0.967, 0.6897], ["Gd", "1a", 0.2877, 0.4659, 0.2522], ["Gd", "1a", 0.5049, 0.935, 0.4335], ["Gd", "1a", 0.7819, 0.4637, 0.7467], ["Lu", "1a", 0.0018, 0.4955, 0.501], ["Lu", "1a", 0.2491, 0.22, 0.4723], ["Lu", "1a", 0.254, 0.7123, 0.9641], ["Lu", "1a", 0.4675, 0.6812, 0.72], ["Lu", "1a", 0.5008, 0.4342, 0.9355], ["Lu", "1a", 0.5401, 0.2518, 0.218], ["Lu", "1a", 0.7159, 0.9676, 0.1816], ["Lu", "1a", 0.7512, 0.2172, 0.9699], ["Lu", "1a", 0.7532, 0.7148, 0.4646], ["Lu", "1a", 0.9676, 0.1819, 0.7151], ["O", "1a", 0.018, 0.2597, 0.9941], ["O", "1a", 0.0202, 0.748, 0.9535], ["O", "1a", 0.0268, 0.4411, 0.7249], ["O", "1a", 0.2079, 0.444, 0.4629], ["O", "1a", 0.2211, 0.2345, 0.7132], ["O", "1a", 0.243, 0.6742, 0.1894], ["O", "1a", 0.2629, 0.7506, 0.74], ["O", "1a", 0.2939, 0.2064, 0.2385], ["O", "1a", 0.296, 0.9983, 0.4809], ["O", "1a", 0.4799, 0.9869, 0.1943], ["O", "1a", 0.4879, 0.1801, 0.9433], ["O", "1a", 0.4935, 0.6838, 0.9808], ["O", "1a", 0.5145, 0.4545, 0.696], ["O", "1a", 0.5221, 0.4905, 0.1969], ["O", "1a", 0.5327, 0.7262, 0.5191], ["O", "1a", 0.7085, 0.9458, 0.9246], ["O", "1a", 0.7146, 0.1818, 0.704], ["O", "1a", 0.7409, 0.4764, 0.4924], ["O", "1a", 0.7683, 0.9558, 0.4322], ["O", "1a", 0.7755, 0.4819, 0.0088], ["O", "1a", 0.7984, 0.2501, 0.24], ["O", "1a", 0.9784, 0.6976, 0.4273], ["O", "1a", 0.9792, 0.9862, 0.2453], ["O", "1a", 0.98, 0.9424, 0.7293]]}}, "notes_on_the_results": {"notes": ["Through its 6 O, each Gd shares edges with 1 to 4 Gd and 2 to 5 Lu, and corners with 1 to 2 Gd (Gd–O–Gd 121 to 124°) and 4 to 5 Lu. Through its 6 O, each Lu shares edges with 1 to 4 Gd and 2 to 5 Lu, and corners with 1 to 4 Gd and 2 to 5 Lu (Lu–O–Lu 122 to 128°).", "The relaxed crystal is itself among the listed phases, one built by analogy with a form of Gd₃Y₅O₁₂.", "The magnetic order is undecided, since the lowest states are too close to rank with confidence.", "The gap depends on the order: in r²SCAN and on the same k-points, another state, with opposed spins and no net moment, has a gap that is 0.05 eV wider.", "The band gap runs from the top of the valence bands at Γ in the majority spin to the bottom of the conduction bands at Γ in the other. The least direct gap within one spin lies at Γ."]}, "run_times": {"relaxation_and_ground_state": ["The learned potential PET-OMat, first guess at the structure, which DFT may not use (40 atoms): 10 s on 4 vCPUs (AMD EPYC).", "r²SCAN single point, 56 runs (spin-polarised): from 46 s (40 atoms, 3×3×3 k-mesh, light settings) to 4.6 min (80 atoms, 32 k-points) on 16 vCPUs (AMD EPYC), summing to 80 min.", "r²SCAN relaxation (40 atoms, 3×3×3 k-mesh, spin-polarised, 6 steps): 1.8 min on 16 vCPUs (AMD EPYC).", "r²SCAN single point with band energies, 2 runs (40 atoms, 4×4×4 k-mesh, spin-polarised): 2.4 min (bands at 7 k-points) and 4.2 min (bands at 80 k-points) on 16 vCPUs (AMD EPYC).", "Together these used 24 vCPU-hours."]}}